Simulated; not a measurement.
{"formula": "BaGe2", "space_group": "P4_332", "property": "refractive index and optical absorption", "method": {"name": "r²SCAN by independent particles, moved to HSE06's gap, without excitons, local fields, phonons or spin–orbit coupling", "program": "dft", "known_error": "In our tests on 54 crystals with direct gaps over 1.2 eV, it missed the refractive index measured below the gap by 3% on average, while Abbe numbers were about a quarter too high, and absorption near the edge was often only half the measured."}, "notes": ["Coordinates of k are in the reciprocal axes of the conventional cell."], "caution": "Some of these results are doubtful; see the notes after them.", "structure": {"cell": {"a": 6.944}, "sites": [["Ba", "4a", 0.125, 0.125, 0.125], ["Ge", "8c", 0.426, 0.426, 0.426]], "relaxed_in": "r²SCAN", "starting_structure": "a calculated one from the Alexandria database"}, "values": {"refractive_index_at_long_wavelengths": 5.03, "electronic_permittivity": 25.3, "refractive_index_at_589_nm": 4.01, "abbe_number": null, "onset_of_direct_absorption_at_1_per_μm_eV": 0.6, "onset_above_band_gap_eV": 0.14, "onset_of_direct_absorption_at_10_per_μm_eV": 1.08, "direct_absorption_at_589_nm_per_μm": 65, "efficiency_of_an_ideal_solar_cell_0.5_μm_thick_by_direct_absorption_percent": 12.1}, "ground_state": {"method": "r²SCAN", "program": "dft", "energy_above_hull_meV_per_atom": 50, "magnetic_order": "none"}, "notes_on_the_results": {"notes": ["Every transition is moved up by 0.12 eV, which makes the least direct gap 0.55 eV, as in HSE06. The band gap in HSE06 is 0.46 eV, and without phonons nothing is absorbed between the two.", "The transition across r²SCAN's least direct gap, at a point near k = (0.28, 0, 0), is weak: its Kane energy 2|p|²/m is 0.23 eV, as a mean over polarisations. The first transition at that point whose mean Kane energy is 1 eV or more lies 0.57 eV higher.", "Up to 8 eV, the mean ε₂, smoothed by 0.1 eV, has peaks of 38 at 1.3 eV, 23 at 2.1 eV and 15 at 3.9 eV.", "Light of 589 nm lies above the direct gap, so the index there is the real part of a complex one, which we haven't tested and which can change fast with the wavelength. The index doesn't rise from 656 nm to 486, where it is 4.44 and 2.92, so it has no Abbe number.", "Sunlight (AM1.5G) offers 66.8 mA/cm² above the band gap of 0.46 eV, of which a film 500 nm thick on a mirror, with no reflection at its front, absorbs 62.6 by direct transitions. With only the radiative loss of a perfect absorber with that gap, a film's efficiency would be 12.1%.", "The onsets share the error of HSE06's gap. In our tests on 27 semiconductors to which it gave under 1 eV, HSE06 missed the measured gap by 0.2 eV on average.", "The remaining notes are on the crystal's structure and ground state.", "The crystal lies 50 meV per atom above another structure of this formula, one from the Materials Project in space group Pnma.", "In r²SCAN, a gap as narrow as this crystal's is often half the real one, or less."]}, "run_times": {"this_property": ["HSE06 single point with band energies (12 atoms, 54 k-points, bands at 6 k-points): 84 s on 16 vCPUs (Intel Xeon).", "r²SCAN single point with independent-particle optics (12 atoms, 5×5×5 k-mesh, 156 bands, k·p interpolation between the k-points): 55 s on 4 vCPUs (Intel Xeon).", "r²SCAN single point with independent-particle optics (12 atoms, 5×5×5 k-mesh, 1 k-point for the optics, 36 empty bands): 26 s on 4 vCPUs (Intel Xeon).", "Together these used 28 vCPU-minutes."]}}